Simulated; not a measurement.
{"formula": "Cs2PaNpS4", "space_group": "P2/m", "property": "electric field gradients and quadrupole couplings", "method": {"name": "r²SCAN+rVV10", "program": "dft", "known_error": "In our tests on 74 crystals, none a known magnet or with a U, 83 quadrupole couplings lay typically 10% from the measured ones, but small ones can be far off, and in four salts with nearly degenerate d orbitals Fe's Mössbauer splittings were mostly 1.6 to 3 times too large."}, "notes": ["The gradients are for atoms at rest. Vzz is the tensor's principal value of largest size. A coupling is the size of eQVzz/h, for the isotope's tabulated quadrupole moment Q (Stone, IAEA, INDC(NDS)-0833, 2021). A site's number counts its element's sites in the structure's order.", "Spin–orbit coupling is left out, which can move the gradients at and beside Pa and Np. In our tests it moved some heavy elements' by next to nothing, and Bi's in Bi₂Se₃ by over half.", "The gradients are those of the magnetic state, whose order, uneven filling of the orbitals or slight distortion can give a site a gradient or an asymmetry that the structure's symmetry forbids. Where it makes a site's atoms differ, the largest is given. An NQR line leaves out the hyperfine field of that order, which would split it.", "The remaining notes are on the crystal's structure and ground state.", "Few compounds of Pa have been made, so a missing competing phase is likelier than usual.", "A partly filled 5f shell has several states in r²SCAN, and a calculation can end in one that is up to 0.1 eV per atom above the lowest, with another gap and another ranking of the magnetic orders.", "The ground state's moments on protactinium and neptunium are the spins alone, without the orbital moments that spin–orbit coupling brings. The real moments on protactinium and neptunium, and their order, may be quite different, or they may vanish.", "r²SCAN puts the filled 5f levels of protactinium and neptunium too high and the empty ones too low, which can close a gap.", "r²SCAN+rVV10 can give a metal moments that are too large, or that the real one lacks, and can choose the wrong order."], "caution": "Some of these results are doubtful; see the notes after them.", "values": {"sites": {"Cs1": {"Vzz_1e21_V_per_m2": -17.0, "asymmetry": 0.07, "isotope": "133Cs", "quadrupole_coupling_size_MHz": 1.41, "highest_NQR_line_MHz": 0.302}, "Cs2": {"Vzz_1e21_V_per_m2": -15.9, "asymmetry": 0.04, "isotope": "133Cs", "quadrupole_coupling_size_MHz": 1.32, "highest_NQR_line_MHz": 0.282}, "Pa": {"Vzz_1e21_V_per_m2": null}, "Np": {"Vzz_1e21_V_per_m2": null}, "S1": {"Vzz_1e21_V_per_m2": -0.49, "asymmetry": 0.24, "Vzz_axis": "at 47° to its shortest bond (to Pa)", "isotope": "33S", "quadrupole_coupling_size_MHz": 0.828, "highest_NQR_line_MHz": 0.418}, "S2": {"Vzz_1e21_V_per_m2": -0.35, "asymmetry": 0.53, "Vzz_axis": "at 24° to its shortest bond (to Pa)", "isotope": "33S", "quadrupole_coupling_size_MHz": 0.579, "highest_NQR_line_MHz": 0.303}}}, "structure": {"cell": {"a": 7.121, "b": 4.072, "c": 8.432, "beta": 105.94}, "sites": [["Cs", "1a", 0, 0, 0], ["Cs", "1e", 0.5, 0.5, 0], ["Pa", "1f", 0, 0.5, 0.5], ["Np", "1g", 0.5, 0, 0.5], ["S", "2m", 0.2249, 0, 0.6875], ["S", "2n", 0.2622, 0.5, 0.3116]], "relaxed_in": "r²SCAN+rVV10", "starting_structure": "a calculated one from the Alexandria database"}, "ground_state": {"method": "r²SCAN+rVV10", "program": "dft", "energy_above_hull_meV_per_atom": 16, "magnetic_order": "antiferromagnetic", "kind_of_order_is_decided_in_this_method": false}, "notes_on_the_results": {"notes": ["In 10²¹ V/m², Vzz comes out as +10.4 (asymmetry 0.51) at Pa and +12.2 (asymmetry 0.59) at Np. That isn't given as a value, since the f shell may be partly filled, and this calculation can't be relied on for which of its orbitals are filled.", "By Löwdin's projections, S1's p orbital along the axis of Vzz holds 1.53 electrons, and the two across it 1.52 each on average; S2's p orbital along the axis of Vzz holds 1.53 electrons, and the two across it 1.54 each on average. These counts move charge from anions to cations, so they compare only between sites with like neighbours, and to about 0.03 electron. In our tests an imbalance of under 0.2 electron followed the gradient poorly.", "At Cs1 and Cs2, a coarser mesh of k-points may change the gradient by up to a quarter, or by 0.04 × 10²¹ V/m² where it is small.", "The remaining notes are on the crystal's structure and ground state.", "The magnetic order is undecided, since the lowest states are too close to rank with confidence."]}, "run_times": {"this_property": ["r²SCAN+rVV10 single point with electric field gradients, 2 runs (16 atoms, spin-polarised): 6.8 min (192 k-points) and 11 min (420 k-points) on 16 vCPUs (Intel Xeon).", "r²SCAN+rVV10 single point (16 atoms, 180 k-points, spin-polarised): 5.5 min on 16 vCPUs (Intel Xeon).", "Together these used 6.3 vCPU-hours."]}}